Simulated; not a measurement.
{"formula": "K2ZrBr4Cl2", "space_group": "C2/m", "property": "effective masses", "method": {"name": "r²SCAN+rVV10 without spin–orbit coupling or phonons, as the bare bands' conductivity masses, averaged over each edge's carriers at 300 K", "program": "The DFT code and BoltzTraP2 26.3.1", "known_error": "In our tests against HSE06 with spin–orbit coupling, r²SCAN's mean masses were 8% off for the electrons of 12 semiconductors and 13% off for the holes of nine, which were mostly too light."}, "notes": ["A carrier's mass is the harmonic mean over directions.", "The distance to the next band is the least at one k-point, among the states within 0.1 eV of the edge.", "Values are capped at 50 mₑ. A heavier mass is only rough, and the interpolation's noise can make it far too light.", "Coordinates of k are in the reciprocal axes of the conventional cell.", "The remaining notes are on the crystal's structure and ground state.", "The gap of a halide in r²SCAN+rVV10 is typically 25 to 35% too narrow, by our tests."], "caution": "Some of these results are doubtful; see the notes after them.", "structure": {"cell": {"a": 12.414, "b": 7.397, "c": 7.513, "beta": 127.67}, "sites": [["K", "4i", 0.2479, 0, 0.765], ["Zr", "2a", 0, 0, 0], ["Br", "8j", 0.0372, 0.2502, 0.2822], ["Cl", "4i", 0.2447, 0, 0.1802]], "relaxed_in": "r²SCAN+rVV10", "starting_structure": "a calculated one from the Alexandria database"}, "values": {"electron_mass_mₑ": 2.0, "electron_masses_by_direction_mₑ": {"along b": 1.1, "along c": 1.7, "normal to the bc plane": "over 50"}, "electron_density_of_states_mass_mₑ": 4.8, "effective_density_of_conduction_states_at_300_K_per_cm3": 2.6e+20, "conduction_bottom_at": "zone-boundary point k = (1, 0, 0)", "distance_to_the_next_conduction_band_eV": 0.11, "hole_mass_mₑ": 1.4, "hole_masses_by_direction_mₑ": {"along b": 0.77, "along c": 1.3, "normal to the bc plane": 41}, "hole_density_of_states_mass_mₑ": 3.0, "effective_density_of_valence_states_at_300_K_per_cm3": 1.3e+20, "valence_top_at": "Γ", "distance_to_the_next_valence_band_eV": 0.11}, "ground_state": {"method": "r²SCAN+rVV10", "program": "dft", "energy_above_hull_meV_per_atom": 7, "magnetic_order": "none"}, "notes_on_the_results": {"notes": ["The conduction band comes within 0.02 eV of its bottom at Γ too.", "Electrons, whose edge lies at the zone-boundary point k = (1, 0, 0): 1.09 mₑ along b, 1.72 along c and 690 normal to the bc plane, with a harmonic mean of 2.00. Their band comes within 0.02 eV of that edge at Γ, where the gap counts as direct. Their density-of-states mass, with all bands and valleys, is 4.80 mₑ. At the edge's own wavevector, the next band lies 0.51 eV higher. Among the states within 0.1 eV of the edge, that vertical distance falls to about 0.11 eV.", "With spin–orbit coupling the valence top is at a point near k = (0.17, 0, 0), so the holes' masses may differ from these."]}, "run_times": {"this_property": ["r²SCAN+rVV10 single point with band energies, 5 runs (9 atoms, 36 k-points): from 6 s (bands at 57 k-points) to 30 s (bands at 283 k-points) on 16 vCPUs, summing to 80 s.", "r²SCAN+rVV10 single point with band energies (9 atoms, 36 k-points, bands at 2 k-points): 7 s on 4 vCPUs (Intel Xeon).", "BoltzTraP2, band interpolation and Boltzmann transport (9 atoms, 8 bands, 572 irreducible k-points): 6 s on 4 vCPUs (AMD EPYC).", "Together these used 22 vCPU-minutes."]}}